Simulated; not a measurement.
{"formula": "YCr4Cm3O12", "space_group": "Pm", "property": "electric field gradients and quadrupole couplings", "method": {"name": "r²SCAN+U (U = 1 eV on Cr)", "program": "dft", "known_error": "In our tests on 74 crystals, none a known magnet or with a U, 83 quadrupole couplings lay typically 10% from the measured ones, but small ones can be far off, and in four salts with nearly degenerate d orbitals Fe's Mössbauer splittings were mostly 1.6 to 3 times too large."}, "notes": ["The gradients are for atoms at rest. Vzz is the tensor's principal value of largest size. A coupling is the size of eQVzz/h, for the isotope's tabulated quadrupole moment Q (Stone, IAEA, INDC(NDS)-0833, 2021). A site's number counts its element's sites in the structure's order.", "Spin–orbit coupling is left out, which can move the gradients at and beside Cm. In our tests it moved some heavy elements' by next to nothing, and Bi's in Bi₂Se₃ by over half.", "The remaining notes are on the crystal's structure and ground state.", "Nearly all the compounds of Cm from which the hull is built are copies of like elements' compounds, so a missing competing phase is likelier than usual.", "In our tests on oxides, the gap in r²SCAN with a U missed measured ones by 0.5 eV on average, and was about as often too wide as too narrow.", "With spin–orbit coupling a gap in r²SCAN+U is usually too narrow, so it needn't be nearer the real one than the gap without.", "r²SCAN+U can choose the wrong magnetic order, or give one to a crystal that really has none."], "caution": "The crystal's structure or ground state is in some doubt; see the notes after the results.", "structure": {"cell": {"a": 5.352, "b": 7.658, "c": 5.541, "beta": 89.94}, "sites": [["Y", "1a", 0.0017, 0, 0.0016], ["Cr", "2c", 0.0176, 0.2482, 0.5625], ["Cr", "2c", 0.5166, 0.2478, 0.0632], ["Cm", "1a", 0.53, 0, 0.5078], ["Cm", "1b", 0.0302, 0.5, 0.1163], ["Cm", "1b", 0.503, 0.5, 0.6188], ["O", "1a", 0.106, 0, 0.5974], ["O", "1a", 0.4139, 0, 0.0865], ["O", "1b", 0.6049, 0.5, 0.0413], ["O", "1b", 0.9283, 0.5, 0.5382], ["O", "2c", 0.2198, 0.2949, 0.8575], ["O", "2c", 0.3159, 0.2954, 0.359], ["O", "2c", 0.7237, 0.2001, 0.7721], ["O", "2c", 0.8187, 0.1968, 0.2636]], "relaxed_in": "r²SCAN+U (U = 1 eV on Cr)", "starting_structure": "a guess, made by putting other elements into another crystal's structure, with its cell estimated from like compounds, by learned potentials and a fit to DFT's volumes"}, "values": {"sites": {"Y": {"Vzz_1e21_V_per_m2": -6.93, "asymmetry": 0.15}, "Cr1": {"Vzz_1e21_V_per_m2": 0.78, "asymmetry": 0.62, "isotope": "53Cr", "quadrupole_coupling_size_MHz": 2.83, "highest_NQR_line_MHz": 1.5}, "Cr2": {"Vzz_1e21_V_per_m2": -0.33, "asymmetry": 0.34, "isotope": "53Cr", "quadrupole_coupling_size_MHz": 1.21, "highest_NQR_line_MHz": 0.617}, "Cm1": {"Vzz_1e21_V_per_m2": null}, "Cm2": {"Vzz_1e21_V_per_m2": null}, "Cm3": {"Vzz_1e21_V_per_m2": null}, "O1": {"Vzz_1e21_V_per_m2": 4.88, "asymmetry": 0.16, "Vzz_axis": "along b", "isotope": "17O", "quadrupole_coupling_size_MHz": 3.02, "highest_NQR_line_MHz": 0.903}, "O2": {"Vzz_1e21_V_per_m2": 4.5, "asymmetry": 0.21, "Vzz_axis": "along b", "isotope": "17O", "quadrupole_coupling_size_MHz": 2.79, "highest_NQR_line_MHz": 0.829}, "O3": {"Vzz_1e21_V_per_m2": 4.71, "asymmetry": 0.17, "Vzz_axis": "along b", "isotope": "17O", "quadrupole_coupling_size_MHz": 2.91, "highest_NQR_line_MHz": 0.868}, "O4": {"Vzz_1e21_V_per_m2": 4.65, "asymmetry": 0.13, "Vzz_axis": "along b", "isotope": "17O", "quadrupole_coupling_size_MHz": 2.88, "highest_NQR_line_MHz": 0.86}, "O5": {"Vzz_1e21_V_per_m2": 4.7, "asymmetry": 0.45, "isotope": "17O", "quadrupole_coupling_size_MHz": 2.91, "highest_NQR_line_MHz": 0.842}, "O6": {"Vzz_1e21_V_per_m2": 4.57, "asymmetry": 0.48, "isotope": "17O", "quadrupole_coupling_size_MHz": 2.83, "highest_NQR_line_MHz": 0.814}, "O7": {"Vzz_1e21_V_per_m2": 4.7, "asymmetry": 0.47, "Vzz_axis": "at 13° to its shortest bond (to Cr)", "isotope": "17O", "quadrupole_coupling_size_MHz": 2.91, "highest_NQR_line_MHz": 0.839}, "O8": {"Vzz_1e21_V_per_m2": 4.58, "asymmetry": 0.31, "isotope": "17O", "quadrupole_coupling_size_MHz": 2.83, "highest_NQR_line_MHz": 0.835}}}, "ground_state": {"method": "r²SCAN+U", "program": "dft", "energy_above_hull_meV_per_atom": 2, "magnetic_order": "ferrimagnetic", "kind_of_order_is_decided_in_this_method": false}, "notes_on_the_results": {"notes": ["In 10²¹ V/m², Vzz comes out as −28.7 (asymmetry 0.09) at Cm1, −30.2 (asymmetry 0.26) at Cm2 and −29.1 (asymmetry 0.11) at Cm3. That isn't given as a value, since the f shell may be partly filled, and this calculation can't be relied on for which of its orbitals are filled.", "By Löwdin's projections, O1's p orbital along the axis of Vzz holds 1.60 electrons, and the two across it 1.70 each on average; O3's p orbital along the axis of Vzz holds 1.61 electrons, and the two across it 1.69 each on average; O5's p orbital along the axis of Vzz holds 1.60 electrons, and the two across it 1.70 each on average. These counts move charge from anions to cations, so they compare only between sites with like neighbours, and to about 0.03 electron. In our tests an imbalance of under 0.2 electron followed the gradient poorly.", "The gradients are those of the magnetic state, whose order, uneven filling of the orbitals or slight distortion can give a site a gradient or an asymmetry that the structure's symmetry forbids. Where it makes a site's atoms differ, the largest is given. Vzz runs from −0.33 to −0.29 at Cr2. An NQR line leaves out the hyperfine field of that order, which would split it.", "The remaining notes are on the crystal's structure and ground state.", "The magnetic order is undecided, since the lowest states are too close to rank with confidence.", "The gap depends on the order: in r²SCAN+U and on the same k-points, another state, with opposed spins and no net moment, has a gap that is 0.13 eV narrower."]}, "run_times": {"this_property": ["r²SCAN+U single point with electric field gradients (20 atoms, 192 k-points, spin-polarised): 3.8 min on 16 vCPUs (Intel Xeon).", "r²SCAN+U single point (20 atoms, 192 k-points, spin-polarised): 3.8 min on 16 vCPUs (Intel Xeon).", "Together these used 2.0 vCPU-hours."]}}